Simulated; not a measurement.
{"formula": "Ca2RuIr3Si4", "space_group": "P-4m2", "property": "relaxed structure and formation energy", "method": {"name": "r²SCAN", "program": "our DFT code", "known_error": "On alloys and other crystals with few anions or none in our tests, it missed measured formation enthalpies by 0.05 eV per atom and volumes by 1.5% on average. Its competing phases and elements may have used any of our builds. Put on one zero, their energies agreed within 0.13 meV per atom in nine of ten, but about one magnetic run in fifty ended in another state."}, "notes": ["A learned potential took the relaxation's first steps, and DFT finished it. No distortion of lower symmetry was looked for, except any that an order of spins or orbitals brings, so the crystal may be unstable against one.", "The values with spin–orbit coupling rest on a further run, with no atom moved. All the others leave it out. In our tests on six compounds, our DFT code and VASP differed by 0.01 eV per atom on average in the coupling's effect on the formation energy.", "The hull is built from a list of measured and predicted phases of these elements, in the same method. Most of those were relaxed by a learned potential and then loosely by DFT, which in a few left the potential's cell as it was.", "In our tests the cohesive energies of 22 transition metals missed by 0.4 eV per atom on average, and a compound carries its elements' errors in proportion.", "The states at the Fermi level are averaged over about 0.1 eV.", "A label such as Ir1 counts that element's sites, in the structure's order.", "The formation energy is relative to fcc Ca, hcp Ru, fcc Ir and diamond Si.", "Our list of phases has no other structure of this formula, so none was compared."], "values": {"formation_energy_eV_per_atom": -0.918, "energy_above_hull_meV_per_atom": 56, "cohesive_energy_eV_per_atom": 5.97, "band_gap_eV": 0.0, "states_at_fermi_level_per_eV_per_atom": 0.41, "unenhanced_sommerfeld_coefficient_mJ_per_K2_per_mol_of_atoms": 0.96, "density_g_per_cm3": 8.62, "volume_Å3_per_atom": 16.76, "magnetic_order": "none", "formation_energy_with_spin_orbit_eV_per_atom": -0.908, "band_gap_with_spin_orbit_eV": 0.0, "states_at_fermi_level_with_spin_orbit_per_eV_per_atom": 0.41, "dimensions_of_bonding": 3, "is_polar": false, "nearest_neighbours_Å": {"Ir–Si": 2.39, "Ru–Si": 2.39, "Ca–Ru": 3.17}, "neighbours": {"Ca": "2 Ru at 3.17 Å, 6 Ir (2 at 3.17 and 4 at 3.19 Å) and 8 Si (4 at 3.18 and 4 at 3.22 Å) [1 more Si at 3.56 Å]", "Ru": "4 Si at 2.39 Å, 4 Ir at 2.94 Å and 4 Ca at 3.17 Å", "Ir1": "4 Si at 2.39 Å, 4 Ru at 2.94 Å and 4 Ca at 3.17 Å", "Ir2": "5 Si (4 at 2.42 and 1 at 2.44 Å) and 4 Ca at 3.19 Å", "Si1 and Si2": "4 Ir at 2.42 Å, 4 Si at 2.94 Å and 4 Ca at 3.22 Å", "Si3": "2 Ru at 2.39 Å, 3 Ir (2 at 2.39 and 1 at 2.44 Å) and 4 Ca at 3.18 Å [1 more Ca at 3.56 Å]"}, "shortest_distances_of_other_pairs_Å": {"Ir–Ir": 3.83}, "lowest_mixture_of_other_formulas": [{"formula": "CaIr2Si2", "space_group": "I4/mmm", "share_of_atoms": 0.5, "formation_energy_eV_per_atom": -1.022, "structure_is_by_analogy": true}, {"formula": "CaRuIrSi2", "space_group": "I-4m2", "share_of_atoms": 0.5, "formation_energy_eV_per_atom": -0.927, "structure_is_from": "OQMD"}], "energy_above_that_mixture_meV_per_atom": 56}, "structure": {"cell": {"a": 4.159, "c": 9.691}, "sites": [["Ca", "2g", 0, 0.5, 0.2463], ["Ru", "1a", 0, 0, 0], ["Ir", "1b", 0.5, 0.5, 0], ["Ir", "2g", 0, 0.5, 0.6268], ["Si", "1c", 0.5, 0.5, 0.5], ["Si", "1d", 0, 0, 0.5], ["Si", "2g", 0, 0.5, 0.879]], "relaxed_in": "r²SCAN", "before_relaxation": {"source": "a calculated one from the Alexandria database", "space_group": "P-4m2", "cell": {"a": 4.189, "c": 9.738}, "sites": [["Ca", "2g", 0, 0.5, 0.2468], ["Ru", "1a", 0, 0, 0], ["Ir", "1b", 0.5, 0.5, 0], ["Ir", "2g", 0, 0.5, 0.6268], ["Si", "1c", 0.5, 0.5, 0.5], ["Si", "1d", 0, 0, 0.5], ["Si", "2g", 0, 0.5, 0.879]]}}, "notes_on_the_results": {"notes": ["No lower state came from starting with parallel spins."]}, "run_times": {"relaxation_and_ground_state": ["The learned potential PET-MAD, first guess at the structure, which DFT may not use (10 atoms): 11 s on 4 vCPUs (AMD EPYC).", "Our DFT code, r²SCAN single point, 5 runs (10 atoms): from 12 s (196 k-points, spin-polarised, light settings) to 29 s (576 k-points) on 4 vCPUs, summing to 98 s.", "Our DFT code, r²SCAN relaxation (10 atoms, 256 k-points, 5 steps): 10 s on 16 vCPUs (AMD EPYC).", "Our DFT code, r²SCAN single point with band energies (10 atoms, 256 k-points, bands at 144 k-points): 15 s on 16 vCPUs (AMD EPYC).", "Our DFT code, r²SCAN single point with density of states (10 atoms, 147 k-points, 1,176-point k-mesh for the density of states): 18 s on 4 vCPUs (AMD EPYC).", "Our DFT code, r²SCAN+SOC single point with density of states (10 atoms, 147 k-points, 1,176-point k-mesh for the density of states): 31 s on 16 vCPUs (AMD EPYC).", "Together these used 23 vCPU-minutes."]}}